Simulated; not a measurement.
{"formula": "CaMg2N2", "space_group": "P-3m1", "property": "quasiparticle band gap", "method": {"name": "G₀W₀ from r²SCAN, without phonons or spin–orbit coupling", "program": "dft", "known_error": "In our tests on 44 semiconductors without heavy atoms, none an oxide, G₀W₀ from r²SCAN missed the measured band gap by 0.15 eV on average, and was more often too wide."}, "notes": ["Excitons absorb light below this gap: by some tens of meV in a covalent semiconductor, by up to several tenths of an eV in an oxide, and by 1 to 4 eV where molecular ions or separate groups, such as NO₂⁻ or VO₄³⁻, hold them.", "The DFT code gives the quasiparticle levels, and our own scripts extrapolate them in plane waves and k-points and interpolate them onto a denser mesh of k-points."], "structure": {"cell": {"a": 3.53, "c": 6.056}, "sites": [["Ca", "1a", 0, 0, 0], ["Mg", "2d", "1/3", "2/3", 0.3598], ["N", "2d", "1/3", "2/3", 0.7331]], "relaxed_in": "r²SCAN", "starting_structure": "a calculated one from the Materials Project"}, "values": {"band_gap_eV": 3.77, "gap_type": "direct", "valence_top_at": "Γ", "conduction_bottom_at": "Γ", "least_direct_gap_eV": 3.77, "numerical_error_eV": 0.07, "quasiparticle_weight_at_valence_top": 0.76, "quasiparticle_weight_at_conduction_bottom": 0.81, "gap_between_the_same_states_in_r²SCAN_eV": 2.77, "gap_between_the_same_states_with_bare_exchange_eV": 9.7}, "measured": ["The measured band gap is about 3.2 eV, a direct gap, at room temperature, by diffuse reflectance, on a polycrystal, taken here to be of the form with space group P-3m1 (Tsuji et al., arXiv:1902.10495, 2019).", "A measured gap includes the effects of vibrations and of spin–orbit coupling, which usually narrow it, and an optical one is lower again by the exciton's binding. Where the gap is indirect, a value that isn't said to be direct or indirect may be the lowest direct gap.", "Measured: band gap 3.2 eV (trigonal P-3m1, powder, 300 K, diffuse reflectance).", "Measured: band gap 3.25 eV (powder, optical reflectance)."], "ground_state": {"method": "r²SCAN", "program": "dft", "energy_above_hull_meV_per_atom": 0, "band_gap_eV": 2.77, "magnetic_order": "none"}, "notes_on_the_results": {"notes": ["On 144 k-points, with the screening and the empty bands cut off at 100 eV, G₀W₀'s gap is an unconverged 3.40 eV. Extrapolating the mesh, from 64 and 144 points, changes that by +0.04 eV. Extrapolating the basis, by runs with harder PAW files and cutoffs of up to 400 eV on a coarser mesh, and by a remainder that is fitted to higher cutoffs in small cells, changes it by +0.32 eV. The numerical error is about ±0.07 eV, mostly from the basis."]}, "run_times": {"this_property": ["G₀W₀@r²SCAN quasiparticle energies with their ground state, 6 runs (5 atoms): from 6 s (9 k-points, 168 bands, 100 eV screening cutoff) to 22 s (9 k-points, 1,207 bands, 400 eV screening cutoff) on 4 vCPUs, summing to 66 s.", "r²SCAN single point with band energies (5 atoms, 196 k-points, bands at 28 k-points): 6 s on 4 vCPUs (Intel Xeon Platinum 8488C).", "Together these used 4.8 vCPU-minutes."]}}